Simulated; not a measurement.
{"formula": "Pd9PtAg2", "space_group": "P4/mmm", "property": "Bader charges", "method": {"name": "r²SCAN, with Bader's analysis of the density", "program": "our DFT code", "known_error": "In our tests on over 100 crystals, our DFT code's and VASP's mean charges of an element differed by 0.01 e in the median, and by about 0.3 e at most, in perchlorates, where our DFT code's match a calculation with all the electrons."}, "notes": ["Sites are numbered by element in the order of the structure's list, and are given only where an element's atoms differ by 0.05 e or more.", "A Bader charge is not an oxidation state: in a salt it's usually smaller, and in an alloy it also counts how the atoms share the space.", "Our own script averages the atoms' charges, and gives any maximum of the density on a bond between two like atoms of a non-metal or metalloid to those atoms.", "Electrons between the atoms, as in an electride, count as an atom's unless the density has a maximum there.", "The values leave out spin–orbit coupling.", "The remaining notes are on the crystal's structure and ground state.", "The magnetic orders were compared without spin–orbit coupling, which is strong on Pt, and can change which is lowest."], "caution": "The crystal's structure or ground state is in some doubt; see the notes after the results.", "structure": {"cell": {"a": 3.937, "c": 11.85}, "sites": [["Pd", "1a", 0, 0, 0], ["Pd", "2e", 0, 0.5, 0.5], ["Pd", "2g", 0, 0, 0.3323], ["Pd", "4i", 0, 0.5, 0.1636], ["Pt", "1c", 0.5, 0.5, 0], ["Ag", "2h", 0.5, 0.5, 0.3323]], "relaxed_in": "r²SCAN", "starting_structure": "a calculated one from the Alexandria database"}, "values": {"mean_charges_e": {"Pd": -0.01, "Pt": -0.2, "Ag": 0.15}, "charges_of_unlike_sites_e": {"Pd1": 0.07, "Pd2": -0.05, "Pd3": -0.06, "Pd4": 0.01}, "mean_basin_volumes_Å3": {"Pd": 15.2, "Pt": 16.9, "Ag": 14.9}}, "ground_state": {"method": "r²SCAN", "program": "our DFT code", "energy_above_hull_meV_per_atom": 17, "magnetic_order": "ferromagnetic"}, "notes_on_the_results": {"notes": ["The remaining notes are on the crystal's structure and ground state.", "DFT often gives a metal weak moments that the real one lacks, so this one's may not be real."]}, "run_times": {"this_property": ["Our DFT code, r²SCAN single point with Bader charges (12 atoms, 486 k-points, spin-polarised): 26 s on 16 vCPUs (AMD EPYC)."]}}